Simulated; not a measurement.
{"formula": "Sc6Fe2Au", "space_group": "Immm", "property": "relaxed structure and formation energy", "method": {"name": "r²SCAN", "program": "our DFT code", "known_error": "On magnetic metals in our tests, it missed measured formation enthalpies by 0.08 eV per atom and volumes by 2% on average. Its competing phases and elements may have used any of our builds. Put on one zero, their energies agreed within 0.13 meV per atom in nine of ten, but about one magnetic run in fifty ended in another state."}, "notes": ["A learned potential took the relaxation's first steps, and DFT finished it. No distortion of lower symmetry was looked for, except any that an order of spins or orbitals brings, so the crystal may be unstable against one.", "The values with spin–orbit coupling rest on a further run, with no atom moved and the spins started along c. All the others leave it out. In our tests on six compounds, our DFT code and VASP differed by 0.01 eV per atom on average in the coupling's effect on the formation energy.", "The hull is built from a list of measured and predicted phases of these elements, in the same method. Most of those were relaxed by a learned potential and then loosely by DFT, which in a few left the potential's cell as it was.", "In our tests the cohesive energies of 22 transition metals missed by 0.4 eV per atom on average, and a compound carries its elements' errors in proportion.", "The states at the Fermi level are averaged over about 0.1 eV.", "A label such as Sc1 counts that element's sites, in the structure's order.", "The formation energy is relative to hcp Sc (ferromagnetic in r²SCAN, unlike the real metal; the moments lower that metal by about 40 meV per Sc atom), ferromagnetic bcc Fe and fcc Au.", "Our list of phases has no other structure of this formula, so none was compared.", "r²SCAN puts the magnetic metals Cr, Fe and Co too low in energy beside many of their compounds, so one that has been made can seem unstable, most of all where that element is among its competing phases. In our tests, the formation energies of CoSb, Co₂P, Zr₂Co, HfCo₂, FeGe, FeSi and Cr₃Si lay about 0.1 to 0.2 eV per atom above measured ones, but those of Pt's alloys with Cr or Fe (CrPt₃, FePt, FePt₃ and Fe₃Pt) lay about as far below.", "r²SCAN can give a metal moments that are too large, or that the real one lacks, and can choose the wrong order."], "values": {"formation_energy_eV_per_atom": -0.21, "energy_above_hull_meV_per_atom": 83, "cohesive_energy_eV_per_atom": 4.31, "band_gap_eV": 0.0, "states_at_fermi_level_per_eV_per_atom": 0.75, "unenhanced_sommerfeld_coefficient_mJ_per_K2_per_mol_of_atoms": 1.76, "density_g_per_cm3": 5.34, "volume_Å3_per_atom": 19.98, "magnetic_order": "antiferromagnetic", "kind_of_order_is_decided_in_this_method": true, "net_moment_μB_per_formula_unit": 0.0, "formation_energy_with_spin_orbit_eV_per_atom": -0.222, "band_gap_with_spin_orbit_eV": 0.0, "states_at_fermi_level_with_spin_orbit_per_eV_per_atom": 0.76, "dimensions_of_bonding": 3, "is_polar": false, "nearest_neighbours_Å": {"Fe–Fe": 2.17, "Sc–Fe": 2.62, "Sc–Au": 2.85}, "neighbours": {"Sc1": "3 Fe (1 at 2.62 and 2 at 2.72 Å), 1 Au at 3.09 Å and 9 Sc at 3.22 to 3.38 Å", "Sc2": "2 Fe at 2.71 and 2.93 Å, 2 Au at 2.85 and 2.95 Å and 9 Sc at 3.22 to 3.49 Å", "Sc3": "3 Fe (2 at 2.77 and 1 at 2.96 Å), 2 Au at 2.94 and 3.40 Å and 9 Sc at 3.22 to 3.38 Å", "Fe1": "1 Fe at 2.25 Å, 8 Sc (2 at 2.71, 4 at 2.72 and 2 at 2.96 Å) and 1 Au at 3.25 Å", "Fe2": "1 Fe at 2.17 Å and 8 Sc (2 at 2.62, 4 at 2.77 and 2 at 2.93 Å)", "Au1": "8 Sc (4 at 2.85 and 4 at 2.94 Å) and 2 Fe at 3.25 Å", "Au2": "12 Sc (4 at 2.95, 4 at 3.09 and 4 at 3.40 Å) [icosahedron]"}, "lowest_mixture_of_other_formulas": [{"formula": "Sc2Au", "space_group": "Pnma", "share_of_atoms": 0.333, "formation_energy_eV_per_atom": -0.715, "structure_is_from": "the Materials Project"}, {"formula": "ScFe2", "space_group": "Fd-3m", "share_of_atoms": 0.333, "formation_energy_eV_per_atom": -0.164, "structure_is_from": "the Materials Project"}, {"formula": "Sc", "share_of_atoms": 0.333}], "energy_above_that_mixture_meV_per_atom": 83}, "structure": {"cell": {"a": 8.755, "b": 8.873, "c": 9.26}, "sites": [["Sc", "8l", 0, 0.2062, 0.1798], ["Sc", "8m", 0.3006, 0, 0.2434], ["Sc", "8n", 0.3161, 0.2778, 0], ["Fe", "4e", 0.1287, 0, 0], ["Fe", "4i", 0, 0, 0.3831], ["Au", "2b", 0, 0.5, 0.5], ["Au", "2d", 0.5, 0, 0.5]], "relaxed_in": "r²SCAN", "before_relaxation": {"source": "a calculated one from the Alexandria database", "space_group": "Immm", "cell": {"a": 8.694, "b": 8.767, "c": 9.234}, "sites": [["Sc", "8l", 0, 0.206, 0.1846], ["Sc", "8m", 0.2906, 0, 0.233], ["Sc", "8n", 0.3105, 0.2843, 0], ["Fe", "4e", 0.125, 0, 0], ["Fe", "4i", 0, 0, 0.3852], ["Au", "2b", 0, 0.5, 0.5], ["Au", "2d", 0.5, 0, 0.5]]}}, "run_times": {"relaxation_and_ground_state": ["The learned potential PET-OMat, first guess at the structure, which DFT may not use (18 atoms): 9 s on 4 vCPUs (Intel Xeon).", "Our DFT code, r²SCAN single point, 2 runs (18 atoms): 25 s (5×5×5 k-mesh, light settings) and 45 s (3×3×3 k-mesh, spin-polarised) on 4 vCPUs (Intel Xeon).", "Our DFT code, r²SCAN single point, 30 runs (spin-polarised): from 12 s (18 atoms, 192 k-points, light settings) to 7.0 min (72 atoms, 48 k-points, light settings) on 16 vCPUs, summing to 38 min.", "Our DFT code, r²SCAN relaxation, 2 runs (spin-polarised): 50 s (18 atoms, 108 k-points, 7 steps) and 53 s (36 atoms, 54 k-points, 5 steps) on 16 vCPUs (Intel Xeon).", "Our DFT code, r²SCAN single point, 3 runs (18 atoms, spin-polarised, light settings): from 19 s (108 k-points) to 81 s (128 k-points) on 16 vCPUs, summing to 2.1 min.", "Our DFT code, r²SCAN single point with band energies (36 atoms, 128 k-points, bands at 93 k-points, spin-polarised): 4.1 min on 16 vCPUs (Intel Xeon).", "Our DFT code, r²SCAN single point with density of states (36 atoms, 36 k-points, 288-point k-mesh for the density of states, spin-polarised): 1.8 min on 16 vCPUs (Intel Xeon).", "Our DFT code, r²SCAN+SOC single point with density of states (36 atoms, 36 k-points, 288-point k-mesh for the density of states): 7.2 min on 16 vCPUs (Intel Xeon).", "Together these used 15 vCPU-hours."]}}